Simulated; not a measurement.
{"formula": "Dy2Pd2Pb", "space_group": "P4/mbm", "property": "pair of antisites", "of": {"defect": "Pb and Pd on each other's sites", "charge": 0}, "method": {"name": "r²SCAN supercell, relaxed in a fixed cell", "program": "our DFT code", "known_error": "It wasn't checked against measurement; in our tests larger cells changed it by up to 0.52 eV, and may change it by more where the two atoms aren't neighbours or leave their sites."}, "notes": ["Two nearby atoms of unlike elements, from among Dy, Pb and Pd, were exchanged in a supercell of 60 atoms that repeats every 11.1 Å, and all atoms were relaxed in the fixed cell.", "The values leave out spin–orbit coupling.", "The remaining notes are on the crystal's structure and ground state.", "Dy is calculated as trivalent, with its 4f electrons held in the core, so their moment and levels are left out. Its PAW file is pslibrary's, regenerated with an added f projector that was set by agreement with VASP.", "The ground state's values with spin–orbit coupling are our DFT code's without it, plus the changes that VASP finds in r²SCAN, since our DFT code can't add it with our PAW files that hold 4f electrons in the core."], "values": {"energy_to_exchange_two_nearby_atoms_eV": 1.34}, "structure": {"cell": {"a": 7.819, "c": 3.623}, "sites": [["Dy", "4g", 0.1722, 0.6722, 0], ["Pd", "4h", 0.3749, 0.8749, 0.5], ["Pb", "2b", 0, 0, 0.5]], "relaxed_in": "r²SCAN", "starting_structure": "a measured one from the Crystallography Open Database"}, "ground_state": {"method": "r²SCAN", "program": "our DFT code", "energy_above_hull_meV_per_atom": 0, "magnetic_order_without_4f_moments": "none"}, "notes_on_the_results": {"notes": ["The cheapest pair that stays exchanged is Pb–Pd (3.09 Å), whose exchange takes 1.34 eV.", "The mean distance to the atoms that were nearest to each site goes from 3.31 to 3.27 Å with Pd on Pb's site (8 Dy, 1 Pb and 3 Pd, which end at 2.92 to 3.59 Å) and from 2.95 to 3.09 Å with Pb on Pd's site (6 Dy, 2 Pd and 1 Pb, which end at 2.82 to 3.34 Å). Those atoms are each site's nearest before the swap, and needn't be so afterwards.", "The final run's finer k-points raised the swap's energy by 0.11 eV, which is included. A learned potential (PET-OMat) gave DFT its first guesses, and found no other low minimum by pushing the atoms around this pair, leaving aside any in which it goes back. Also relaxed: Dy–Pb (3.42 Å), 0.63 eV higher. That comparison is only on the relaxation's coarser k-points. Dy–Pd (2.97 Å) doesn't count, since on relaxing one of the two atoms goes back to its own site. A further pair was relaxed only with that potential, which puts Dy–Pd (2.88 Å) higher, though it can misrank them."]}, "run_times": {"this_property": ["The learned potential PET-OMat, relaxations of a supercell with an antisite pair (60 atoms, 4 defect positions): 32 s on 16 vCPUs (AMD EPYC).", "Our DFT code, r²SCAN relaxation in a fixed cell, 4 runs (60 atoms, 16 k-points): from 55 s (4 steps) to 4.7 min (16 steps) on 16 vCPUs (AMD EPYC), summing to 8.2 min.", "Our DFT code, r²SCAN single point, 8 runs: from 13 s (10 atoms, 882 k-points) to 5.6 min (60 atoms, 147 k-points) on 16 vCPUs (AMD EPYC), summing to 19 min.", "Our DFT code, r²SCAN single point (10 atoms, 96 k-points): 9 s on 4 vCPUs (AMD EPYC).", "Together these used 7.4 vCPU-hours.", "Its runs, timed or not, include those on the perfect crystal."]}}